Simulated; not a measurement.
{"formula": "VOF", "space_group": "P2/m", "property": "refractive index and optical absorption", "method": {"name": "r²SCAN+U by independent particles, moved to HSE06's gap, without excitons, local fields, phonons or spin–orbit coupling", "program": "dft", "known_error": "We have no test on magnets, and in our tests on 54 other crystals with direct gaps over 1.2 eV, it missed the refractive index measured below the gap by 3% on average."}, "notes": ["HSE06 can hold up moments and open a false gap in a compound that is really a metal, as many with one d electron or a mixed valence are.", "The onsets share the error of HSE06's gap. In our tests on seven magnetic oxides of Ti or V, HSE06's gap was 0.9 to 2.2 eV wider than the measured one.", "Coordinates of k are in the reciprocal axes of the conventional cell.", "The remaining notes are on the crystal's structure and ground state.", "In our tests on oxides, the gap in r²SCAN with a U missed measured ones by 0.5 eV on average, and was about as often too wide as too narrow.", "r²SCAN+U can choose the wrong magnetic order, or give one to a crystal that really has none."], "caution": "Some of these results are doubtful; see the notes after them.", "values": {"refractive_index_at_long_wavelengths": 2.26, "electronic_permittivity": 5.09, "refractive_index_at_589_nm": 2.82, "refractive_index_at_589_nm_by_polarisation": {"at 36° from a": 2.2, "along b": 2.56, "at 37° from c": 3.54}, "birefringence_at_long_wavelengths": 0.545, "birefringence_at_589_nm": 1.343, "abbe_number": null, "onset_of_direct_absorption_at_1_per_μm_eV": 2.22, "onset_above_band_gap_eV": 0.54, "onset_of_direct_absorption_at_10_per_μm_eV": 2.31, "direct_absorption_at_589_nm_per_μm": 0, "efficiency_of_an_ideal_solar_cell_0.5_μm_thick_by_direct_absorption_percent": 12.8}, "structure": {"cell": {"a": 4.645, "b": 3.043, "c": 13.979, "beta": 91.5}, "sites": [["V", "1a", 0, 0, 0], ["V", "1h", 0.5, 0.5, 0.5], ["V", "2m", 0.0261, 0, 0.333], ["V", "2n", 0.43, 0.5, 0.8328], ["O", "2m", 0.2627, 0, 0.7667], ["O", "2m", 0.3121, 0, 0.433], ["O", "2n", 0.1888, 0.5, 0.9359], ["F", "2m", 0.3153, 0, 0.1063], ["F", "2n", 0.1806, 0.5, 0.6012], ["F", "2n", 0.2314, 0.5, 0.2664]], "relaxed_in": "r²SCAN+U (U = 1 eV on V)", "starting_structure": "a calculated one from the Materials Project"}, "ground_state": {"method": "r²SCAN+U", "program": "dft", "energy_above_hull_meV_per_atom": 44, "magnetic_order": "ferromagnetic"}, "notes_on_the_results": {"notes": ["Every transition is moved up by 1.44 eV, which makes the least direct gap 2.22 eV, as in HSE06. The band gap in HSE06 is 1.68 eV, and without phonons nothing is absorbed between the two.", "The transition across r²SCAN+U's least direct gap, at the zone-boundary point k = (0, 0, 0.5), is weak: its Kane energy 2|p|²/m is 0.05 eV, as a mean over polarisations. No transition at that point up to 3.0 eV higher has a mean Kane energy of 1 eV. But absorption is strong just above that gap, so the transition across the least direct gap doesn't describe the edge.", "Some polarisation reaches 1 per μm at 2.22 eV, and at 2.39 eV all of them do, a spread of 0.18 eV. The first polarisation lies at 36° from c and the last at 35° from a, 89° apart.", "Up to 9 eV, the mean ε₂, smoothed by 0.1 eV, has peaks of 7.9 at 2.6 eV, 2.7 at 5.6 eV and 2.3 at 6.9 eV.", "The mean index rises by 0.3728 from 656 to 486 nm, for an Abbe number of 4.9, which doesn't count, since the crystal absorbs at or near those wavelengths.", "Sunlight (AM1.5G) offers 23.0 mA/cm² above the band gap of 1.68 eV, of which a film 500 nm thick on a mirror, with no reflection at its front, absorbs 10.3 by direct transitions. With only the radiative loss of a perfect absorber with that gap, a film's efficiency would be 12.8%. With so indirect a gap a real film also absorbs with a phonon's help, as silicon does, and could be far more efficient. That is as uncertain as the absorption near the edge.", "The shift exceeds the gap that it corrects, so the strength of the absorption near the edge is uncertain. Where that absorption is strong, the index is uncertain too, even at long wavelengths. In a magnet one shift for all transitions is crude, and those within an ion's own shell, which colour many such crystals, are missing.", "The remaining notes are on the crystal's structure and ground state.", "The crystal lies 44 meV per atom above another structure of this formula, one from our own calculations in space group Pmn2_1."]}, "run_times": {"this_property": ["HSE06 single point with band energies (18 atoms, 50 k-points, bands at 6 k-points, spin-polarised): 1.8 min on 16 vCPUs (Intel Xeon).", "r²SCAN+U single point with independent-particle optics (18 atoms, 192 k-points, 96-point k-mesh for the optics, 161 bands, k·p interpolation between the k-points, spin-polarised): 1.8 min on 16 vCPUs (Intel Xeon).", "r²SCAN+U single point with independent-particle optics (18 atoms, 192 k-points, 1 k-point for the optics, 53 empty bands, spin-polarised): 67 s on 16 vCPUs (Intel Xeon).", "Together these used 74 vCPU-minutes."]}}